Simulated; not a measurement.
{"formula": "Rb2CuAuF8", "space_group": "Immm", "property": "band gap", "method": {"name": "HSE06, without phonons or spin–orbit coupling, but for the values that name the coupling", "program": "dft", "known_error": "In our one test on a compound with trivalent Cu, Ag or Au, the mixed-valent AgO, HSE06's gap was a few tenths of an eV narrower than the measured one, though it often overstates other metals' gaps between d levels."}, "notes": ["If this gap lies between the filled and the empty d levels of Au and Cu, HSE06 may overstate it, since in pyrite it sets such levels over 1 eV farther apart than GW does (Zhang and Jiang, 2021, Front. Chem. 9, 747972).", "The change that spin–orbit coupling makes to the gap is from HSE06 made self-consistent with it.", "Coordinates of k are in the reciprocal axes of the conventional cell."], "structure": {"cell": {"a": 5.228, "b": 6.281, "c": 12.003}, "sites": [["Rb", "4i", 0, 0, 0.2881], ["Cu", "2b", 0, 0.5, 0.5], ["Au", "2d", 0.5, 0, 0.5], ["F", "4h", 0, 0.2212, 0.5], ["F", "4j", 0.5, 0, 0.1464], ["F", "8l", 0, 0.2883, 0.1166]], "relaxed_in": "r²SCAN", "starting_structure": "a calculated one, made by putting other elements into a structure from the Materials Project or the Crystallography Open Database and relaxing it with the learned potential PET-OMat"}, "values": {"band_gap_eV": 3.24, "gap_type": "indirect", "valence_top_at": "zone-boundary point k = (0.5, 0.5, 0.5)", "conduction_bottom_at": "zone-boundary point k = (0.5, 0, 0.5)", "least_direct_gap_eV": 3.34, "least_direct_gap_at": "zone-boundary point k = (0.5, 0, 0.5)", "band_gap_with_spin_orbit_eV": 2.98, "least_direct_gap_with_spin_orbit_eV": 3.04}, "ground_state": {"method": "r²SCAN", "program": "dft", "energy_above_hull_meV_per_atom": 37, "band_gap_eV": 1.53, "band_gap_with_spin_orbit_eV": 1.3, "magnetic_order": "none"}, "notes_on_the_results": {"notes": ["In hindsight, the test on AgO probably shows no error of HSE06's."]}, "run_times": {"this_property": ["HSE06 single point with band energies, 2 runs (12 atoms): 16 s (32 k-points, bands at 2 k-points) and 18 s (48 k-points, bands at 3 k-points) on 16 vCPUs (Intel Xeon).", "HSE06+SOC single point with band energies (12 atoms, 32 k-points, bands at 2 k-points): 1.9 min on 16 vCPUs (Intel Xeon).", "Together these used 39 vCPU-minutes."]}}